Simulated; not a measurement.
{"formula": "K4PbF6", "space_group": "R-3c", "property": "lattice thermal conductivity", "of": {"temperature_K": 300}, "method": {"name": "the phonons' Boltzmann equation by relaxation times, with three-phonon and isotope scattering, and wave-like tunnelling between branches, on forces from r²SCAN", "program": "The DFT code and phono3py 4.13, with our own scripts for the force constants", "known_error": "In our tests near 300 K, some in PBEsol, crystals that were too anharmonic for this method or had imaginary modes came out at 0.3 to 4 times the measured value."}, "notes": ["The crystal is taken as perfectly ordered, and any mixing of its elements on one kind of site, as in a solid solution, would usually lower the conductivity, and greatly if their masses differ widely.", "An element's sites are numbered in the order in which the structure lists them.", "Wavevectors q are in the reciprocal axes of the conventional cell.", "The vibrations are calculated without spin–orbit coupling, which can shift them with such heavy atoms.", "The remaining notes are on the crystal's structure and ground state.", "Without spin–orbit coupling, the gap in r²SCAN of a halide of Tl or Pb is typically about 10% too narrow.", "With spin–orbit coupling a gap in r²SCAN is usually too narrow, so it needn't be nearer the real one than the gap without."], "caution": "Some of these results are doubtful; see the notes after them.", "structure": {"cell": {"a": 10.589, "c": 13.118}, "sites": [["K", "6a", 0, 0, 0.25], ["K", "18e", 0.3578, 0, 0.25], ["Pb", "6b", 0, 0, 0], ["F", "36f", 0.0301, 0.1955, 0.3897]], "relaxed_in": "r²SCAN", "starting_structure": "a calculated one from the Materials Cloud three-dimensional crystals database, as copied in the data set Massive Atomic Diversity"}, "values": {"conductivity_W_per_m_K": null}, "ground_state": {"method": "r²SCAN", "program": "dft", "energy_above_hull_meV_per_atom": 57, "magnetic_order": "none"}, "notes_on_the_results": {"notes": ["The conductivity isn't settled, since the fitted force constants give imaginary phonons, among them one of 4i cm⁻¹ at Γ, moving the atoms mostly perpendicular to c, with 83% of its kinetic energy on F and 14% on K (14% on K2), which may be the fit's error or a real instability.", "With the imaginary modes simply left out, phono3py gives 0.53 W/(m K) at 300 K, as a mean over directions, with principal values from 0.52 to 0.55. That is by relaxation times and tunnelling, and without four-phonon scattering. It may be far off, and counts as no value. In our test in DFT, five real crystals with modes of up to 110i cm⁻¹ came out at 0.3 to 1.9 times their measured conductivities.", "Its harmonic spectrum, by frozen waves, leaves it unsettled whether any mode is imaginary. The lowest came out at 9i cm⁻¹ at q = (0, 0, 3/4)."]}, "run_times": {"this_property": ["Drawing of randomly displaced supercells: 2 s on 4 vCPUs (Intel Xeon).", "r²SCAN single point, 68 runs: from 6 s (66 atoms, 4 k-points) to 22 s (110 atoms, 2 k-points) on 16 vCPUs, summing to 13 min.", "r²SCAN DFPT permittivity and Born charges with their ground state (22 atoms, 3×3×3 k-mesh, further k-points of its own for the field's response): 14 s on 16 vCPUs (AMD EPYC).", "phono3py, harmonic phonons, after a fit of force constants to given forces (22 atoms, 375 q-points): 71 s on 16 vCPUs (AMD EPYC).", "phono3py, phonon Boltzmann transport by relaxation times with three-phonon scattering, after a fit of force constants to given forces (22 atoms, 375 q-points): 2.6 min on 16 vCPUs (AMD EPYC).", "Together these used 4.6 vCPU-hours."]}}